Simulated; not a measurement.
{"formula": "Y3PdPt2In3", "space_group": "P-62m", "property": "surface energy and work function", "of": {"face": "(1 1 -2 0)", "terminations": ["half a plane of In, with 2 In at 0.87 Å beneath it as cut", "half a plane of In, with 2 Y at 0.40 Å beneath it as cut"]}, "method": {"name": "r²SCAN on a slab", "program": "dft", "known_error": "In our r²SCAN tests, work functions were 0.2 eV too low on average and up to 0.7 (37 faces of 16 crystals), and five elements' mean surface energies within 21% of measurement; compounds' are untested."}, "notes": ["The surface stress is rough: in our test on one face of a metal, it went from 0.8 to 1.9 N/m with the mesh and the thickness.", "The cut leaves half of one plane on each side, and a face that ends in a whole plane can have very different values.", "The slab's two sides differ, so its energy and stress are their means, and any pair of numbers is in the order of the terminations.", "The slab is bare and stoichiometric. A learned potential (PET-OMat) chose its cut and starting positions, from which r²SCAN relaxed it, with its middle held. A reconstruction may have been missed, and no other thickness was tried.", "The values leave out spin–orbit coupling."], "structure": {"cell": {"a": 7.677, "c": 3.817}, "sites": [["Y", "3f", 0.4107, 0, 0], ["Pd", "1a", 0, 0, 0], ["Pt", "2d", "1/3", "2/3", 0.5], ["In", "3g", 0.7422, 0, 0.5]], "relaxed_in": "r²SCAN", "starting_structure": "a calculated one from the Open Quantum Materials Database", "slab": {"atoms": 54, "thickness_A": 11.5, "surface_cell": {"a": 3.82, "b": 26.59, "gamma": 90.0}}}, "values": {"mean_surface_energy_J_per_m2": 1.38, "work_function_eV": [3.96, 3.08], "mean_tensile_surface_stress_averaged_over_directions_N_per_m": 1.2, "outer_atoms_move_out_from_slab_middle_A": [{"In": -0.12}, {"In": -0.04}]}, "ground_state": {"method": "r²SCAN", "program": "dft", "energy_above_hull_meV_per_atom": 0, "magnetic_order": "none"}, "notes_on_the_results": {"notes": ["The cut breaks 21.7 Y–In (3.18 to 3.36 Å), 7.9 Y–Pt (3.00 Å), 5.9 Pt–In (2.89 Å), 2.0 Pd–In (2.75 Å) and 2.0 Y–Pd (3.15 Å) bonds per nm², for the two new faces together.", "Another cut of this face gives 1.32 J/m², as the mean of its two sides."]}, "run_times": {"this_property": ["The learned potential PET-OMat, first guess at the structure, which DFT may not use (9 atoms): 10 s on 4 vCPUs (AMD EPYC).", "The learned potential PET-OMat, screening and relaxations of candidate slabs, 3 runs (at most 112 atoms): from 41 s (1 face) to 3.8 min (9 faces) on 16 vCPUs (AMD EPYC), summing to 5.8 min.", "r²SCAN relaxation in a fixed cell, 6 runs (cell with vacuum): from 63 s (18 atoms, 50 k-points, 6 steps) to 6.3 min (54 atoms, 20 k-points, 5 steps) on 16 vCPUs, summing to 14 min.", "r²SCAN single point, 8 runs: from 42 s (18 atoms, 120 k-points, cell with vacuum) to 3.1 min (54 atoms, 45 k-points, cell with vacuum) on 16 vCPUs (Intel Xeon), summing to 13 min.", "r²SCAN single point, 3 runs (9 atoms): from 1.9 min (1,200 k-points) to 2.5 min (1,275 k-points) on 4 vCPUs (Intel Xeon), summing to 6.7 min.", "Together these used 9.2 vCPU-hours.", "These runs were for 6 cuts of its faces together."]}}